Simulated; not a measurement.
{"formula": "Zn5Al7", "space_group": "Pmm2", "property": "relaxed structure and formation energy", "method": {"name": "r²SCAN", "program": "dft", "known_error": "On alloys and other crystals with few anions or none in our tests, it missed measured formation enthalpies by 0.05 eV per atom and volumes by 1.5% on average. Its competing phases and elements may have used any of our builds. Put on one zero, their energies agreed within 0.13 meV per atom in nine of ten, but about one magnetic run in fifty ended in another state."}, "notes": ["A learned potential took the relaxation's first steps, and DFT finished it. No distortion of lower symmetry was looked for, except any that an order of spins or orbitals brings, so the crystal may be unstable against one.", "The hull is built from a list of measured and predicted phases of these elements, in the same method. Most of those were relaxed by a learned potential and then loosely by DFT, which in a few left the potential's cell as it was.", "The states at the Fermi level are averaged over about 0.1 eV.", "A label such as Zn1 counts that element's sites, in the structure's order.", "The formation energy is relative to hcp Zn and fcc Al.", "Our list of phases has no other structure of this formula, so none was compared."], "structure": {"cell": {"a": 2.803, "b": 11.828, "c": 5.579}, "sites": [["Zn", "1a", 0, 0, 0], ["Zn", "2g", 0, 0.3333, 0.4849], ["Zn", "2h", 0.5, 0.1655, 0.7434], ["Al", "1a", 0, 0, 0.5035], ["Al", "1d", 0.5, 0.5, 0.2305], ["Al", "1d", 0.5, 0.5, 0.7302], ["Al", "2g", 0, 0.3307, 0.982], ["Al", "2h", 0.5, 0.1661, 0.2453]], "relaxed_in": "r²SCAN", "before_relaxation": {"source": "a calculated one from the Alexandria database", "space_group": "Pmm2", "cell": {"a": 2.816, "b": 12.35, "c": 5.542}, "sites": [["Zn", "1a", 0, 0, 0], ["Zn", "2g", 0, 0.3324, 0.4939], ["Zn", "2h", 0.5, 0.1644, 0.7464], ["Al", "1a", 0, 0, 0.499], ["Al", "1d", 0.5, 0.5, 0.2415], ["Al", "1d", 0.5, 0.5, 0.7421], ["Al", "2g", 0, 0.33, 0.9951], ["Al", "2h", 0.5, 0.165, 0.2462]]}}, "values": {"formation_energy_eV_per_atom": 0.036, "energy_above_hull_meV_per_atom": 36, "cohesive_energy_eV_per_atom": 2.67, "band_gap_eV": 0.0, "states_at_fermi_level_per_eV_per_atom": 0.33, "unenhanced_sommerfeld_coefficient_mJ_per_K2_per_mol_of_atoms": 0.78, "density_g_per_cm3": 4.63, "volume_Å3_per_atom": 15.41, "magnetic_order": "none", "dimensions_of_bonding": 3, "is_polar": true, "nearest_neighbours_Å": {"Zn–Al": 2.75, "Al–Al": 2.79}, "neighbours": {"Zn1 and Zn3": "6 Al at 2.75 to 2.81 Å and 6 Zn at 2.80 to 2.83 Å [cuboctahedron]", "Zn2": "8 Al at 2.77 to 2.81 Å and 4 Zn (2 at 2.80 and 2 at 2.83 Å) [cuboctahedron]", "Al1 and Al5": "6 Zn at 2.75 to 2.81 Å and 6 Al at 2.80 to 2.81 Å [cuboctahedron]", "Al2": "8 Al (2 at 2.79, 2 at 2.80 and 4 at 2.81 Å) and 4 Zn at 2.80 Å [cuboctahedron]", "Al3 and Al4": "4 Zn at 2.75 to 2.81 Å and 8 Al at 2.79 to 2.82 Å [cuboctahedron]"}, "lowest_mixture_of_other_formulas": [{"formula": "Al", "share_of_atoms": 0.583}, {"formula": "Zn", "share_of_atoms": 0.417}], "energy_above_that_mixture_meV_per_atom": 36}, "notes_on_the_results": {"notes": ["The relaxed crystal is itself among the listed phases, one from Alexandria.", "No lower state came from starting with parallel spins."]}, "run_times": {"relaxation_and_ground_state": ["The learned potential PET-MAD, first guess at the structure, which DFT may not use (12 atoms): 15 s on 4 vCPUs (AMD EPYC).", "r²SCAN single point, 5 runs (12 atoms): from 16 s (180 k-points, light settings) to 34 s (468 k-points) on 4 vCPUs (AMD EPYC), summing to 1.9 min.", "r²SCAN relaxation, 2 runs (12 atoms): 12 s (200 k-points, 7 steps) and 17 s (468 k-points, 4 steps) on 16 vCPUs (AMD EPYC).", "r²SCAN single point with band energies (12 atoms, 252 k-points, bands at 225 k-points): 14 s on 16 vCPUs (AMD EPYC).", "Together these used 20 vCPU-minutes."]}}